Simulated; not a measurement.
{"formula": "C11H13N3O9Zn", "space_group": "P-1", "property": "refractive index and optical absorption", "method": {"name": "r²SCAN+rVV10 by independent particles, moved to HSE06's gap, without excitons, local fields, phonons or spin–orbit coupling", "program": "dft", "known_error": "In our tests on 54 crystals with direct gaps over 1.2 eV, it missed the refractive index measured below the gap by 3% on average, while Abbe numbers were about a quarter too high, and absorption near the edge was often only half the measured."}, "notes": ["Local fields would lower the index and the absorption most for light polarised perpendicular to its chains.", "Coordinates of k are in the reciprocal axes of the conventional cell.", "The remaining notes are on the crystal's structure and ground state.", "The gap in r²SCAN+rVV10 is typically 20 to 30% too narrow, by our tests."], "values": {"refractive_index_at_long_wavelengths": 1.69, "electronic_permittivity": 2.87, "refractive_index_at_589_nm": 1.73, "refractive_index_at_589_nm_by_polarisation": {"at 37° from a": 1.53, "at 54° from a": 1.79, "at 34° from c": 1.85}, "birefringence_at_long_wavelengths": 0.289, "birefringence_at_589_nm": 0.319, "abbe_number": 28, "onset_of_direct_absorption_at_1_per_μm_eV": 4.74, "onset_above_band_gap_eV": 0.11, "onset_of_direct_absorption_at_10_per_μm_eV": 4.96, "direct_absorption_at_589_nm_per_μm": 0, "efficiency_of_an_ideal_solar_cell_0.5_μm_thick_by_direct_absorption_percent": 0.0}, "structure": {"cell": {"a": 7.397, "b": 9.653, "c": 10.677, "alpha": 83, "beta": 74.62, "gamma": 71.84}, "sites": [["N", "2i", 0.0704, 0.416, 0.3218], ["N", "2i", 0.1715, 0.351, 0.4123], ["N", "2i", 0.3787, 0.422, 0.2541], ["H", "2i", 0.1205, 0.836, 0.4829], ["H", "2i", 0.1114, 0.9886, 0.1989], ["H", "2i", 0.1031, 0.2987, 0.4923], ["H", "2i", 0.1023, 0.0357, 0.5848], ["H", "2i", 0.1141, 0.2629, 0.8521], ["H", "2i", 0.1645, 0.7778, 0.3447], ["H", "2i", 0.1668, 0.5154, 0.1391], ["H", "2i", 0.1756, 0.5251, 0.6832], ["H", "2i", 0.1915, 0.8844, 0.6553], ["H", "2i", 0.3314, 0.3693, 0.6784], ["H", "2i", 0.3621, 0.9794, 0.446], ["H", "2i", 0.4665, 0.3084, 0.4249], ["H", "2i", 0.4716, 0.1634, 0.1548], ["Zn", "2i", 0.3909, 0.5152, 0.8461], ["C", "2i", 0.0843, 0.7505, 0.8963], ["C", "2i", 0.0925, 0.1378, 0.0332], ["C", "2i", 0.1715, 0.0067, 0.0963], ["C", "2i", 0.1741, 0.161, 0.9018], ["C", "2i", 0.1998, 0.4583, 0.2276], ["C", "2i", 0.3267, 0.8972, 0.0284], ["C", "2i", 0.3322, 0.0539, 0.834], ["C", "2i", 0.3559, 0.3545, 0.3711], ["C", "2i", 0.408, 0.7572, 0.0987], ["C", "2i", 0.407, 0.921, 0.8972], ["C", "2i", 0.4199, 0.086, 0.6959], ["O", "2i", 0.0611, 0.8006, 0.4257], ["O", "2i", 0.1485, 0.6323, 0.9602], ["O", "2i", 0.1677, 0.7737, 0.7814], ["O", "2i", 0.201, 0.9387, 0.5702], ["O", "2i", 0.3086, 0.4718, 0.6948], ["O", "2i", 0.3573, 0.7472, 0.2199], ["O", "2i", 0.3513, 0.1984, 0.6355], ["O", "2i", 0.4215, 0.016, 0.3574], ["O", "2i", 0.4684, 0.348, 0.9687]], "relaxed_in": "r²SCAN+rVV10", "starting_structure": "a measured one from the Crystallography Open Database"}, "ground_state": {"method": "r²SCAN+rVV10", "program": "dft", "energy_above_hull_meV_per_atom": 154, "magnetic_order": "none"}, "notes_on_the_results": {"notes": ["Every transition is moved up by 1.04 eV, which makes the least direct gap 4.74 eV, as in HSE06. The band gap in HSE06 is 4.63 eV, and without phonons nothing is absorbed between the two.", "The transition across r²SCAN+rVV10's least direct gap, at the zone-boundary point k = (0, 0, 0.5), is forbidden or nearly so: its Kane energy 2|p|²/m is under 0.01 eV. The first transition at that point whose mean Kane energy is 1 eV or more lies 0.35 eV higher.", "Some polarisation reaches 1 per μm at 4.74 eV, and at 4.95 eV all of them do, a spread of 0.22 eV. The first polarisation lies at 59° from a and the last at 36° from a, 85° apart.", "Up to 12 eV, the mean ε₂, smoothed by 0.1 eV, has peaks of 3.2 at 5.4 eV, 1.7 at 7.2 eV, 1.6 at 8.0 eV and 1.7 at 9.0 eV.", "The onsets share the error of HSE06's gap. In our tests on crystals other than halides to which it gave 4 to 6 eV, HSE06 missed 14 measured band gaps by 0.4 eV on average, nearly always too narrow, and 28 edges of absorption by as much, either way.", "The remaining notes are on the crystal's structure and ground state.", "Its volume ends 6% smaller than in the measured structure from which it began. The calculation leaves out thermal and zero-point expansion."]}, "run_times": {"this_property": ["HSE06 single point with band energies (74 atoms, 12 k-points, bands at 6 k-points): 34 s on 32 vCPUs (AMD EPYC).", "r²SCAN+rVV10 single point with independent-particle optics (74 atoms, 32 k-points, 311 bands, k·p interpolation between the k-points): 78 s on 16 vCPUs (AMD EPYC).", "r²SCAN+rVV10 single point with independent-particle optics (74 atoms, 32 k-points, 1 k-point for the optics, 110 empty bands): 52 s on 16 vCPUs (AMD EPYC).", "Together these used 53 vCPU-minutes."]}}